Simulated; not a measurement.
{"formula": "Ba2GaAsN", "space_group": "P2_1/m", "property": "relaxed structure and formation energy", "method": {"name": "r²SCAN+rVV10", "program": "dft"}, "notes": ["The hull is built from a list of measured and predicted phases of these elements, in the same method. Most of those were relaxed by a learned potential and then loosely by DFT, which in a few left the potential's cell as it was.", "The states at the Fermi level are averaged over about 0.1 eV.", "A label such as Ba1 counts that element's sites, in the structure's order.", "The formation energy is relative to bcc Ba, α-Ga, grey As and N₂ molecules.", "Our list of phases has no other structure of this formula, so none was compared."], "structure": {"cell": {"a": 7.047, "b": 4.096, "c": 9.645, "beta": 111.15}, "sites": [["Ba", "2e", 0.1955, 0.25, 0.3793], ["Ba", "2e", 0.2145, 0.25, 0.9722], ["Ga", "2e", 0.5332, 0.25, 0.7344], ["As", "2e", 0.6776, 0.25, 0.2922], ["N", "2e", 0.816, 0.25, 0.8371]], "relaxed_in": "r²SCAN+rVV10", "before_relaxation": {"source": "a calculated one from the Alexandria database", "space_group": "P2_1/m", "cell": {"a": 7.091, "b": 4.278, "c": 9.636, "beta": 110.25}, "sites": [["Ba", "2e", 0.1988, 0.25, 0.3801], ["Ba", "2e", 0.2143, 0.25, 0.971], ["Ga", "2e", 0.5341, 0.25, 0.7454], ["As", "2e", 0.6698, 0.25, 0.2975], ["N", "2e", 0.8171, 0.25, 0.8345]]}}, "values": {"formation_energy_eV_per_atom": -0.941, "energy_above_hull_meV_per_atom": 100, "cohesive_energy_eV_per_atom": 4.01, "band_gap_eV": 0.0, "states_at_fermi_level_per_eV_per_atom": 0.38, "unenhanced_sommerfeld_coefficient_mJ_per_K2_per_mol_of_atoms": 0.89, "density_g_per_cm3": 5.54, "volume_Å3_per_atom": 25.96, "magnetic_order": "none", "dimensions_of_bonding": 3, "is_polar": false, "nearest_neighbours_Å": {"Ga–N": 1.88, "Ga–As": 2.49, "Ba–N": 2.64}, "neighbours": {"Ba1": "2 N at 2.90 Å (90° apart), 3 Ga (2 at 3.25 and 1 at 3.39 Å) and 3 As (1 at 3.44 and 2 at 3.60 Å) [1 more As at 3.78 Å]", "Ba2": "3 N (1 at 2.64 and 2 at 2.81 Å), 2 Ga at 3.43 Å and 3 As (2 at 3.56 and 1 at 3.59 Å)", "Ga": "1 N at 1.88 Å and 2 As at 2.49 Å [GaNAs₂, with angles of 111 and 122°]", "As": "2 Ga at 2.49 Å (111° apart) and 6 Ba at 3.44 to 3.60 Å", "N": "1 Ga at 1.88 Å and 5 Ba (1 at 2.64, 2 at 2.81 and 2 at 2.90 Å)"}, "shortest_distances_of_other_pairs_Å": {"Ba–Ba": 3.85}, "lowest_mixture_of_other_formulas": [{"formula": "Ba20As13", "space_group": "Fdd2", "share_of_atoms": 0.508, "formation_energy_eV_per_atom": -1.345, "structure_is_from": "the Materials Project"}, {"formula": "GaN", "space_group": "P6_3mc", "share_of_atoms": 0.215, "formation_energy_eV_per_atom": -0.713, "structure_is_from": "the Materials Project"}, {"formula": "Ba3Ga2N4", "space_group": "Pnna", "share_of_atoms": 0.208, "formation_energy_eV_per_atom": -0.792, "structure_is_from": "the Materials Project"}, {"formula": "BaGa2", "space_group": "P6/mmm", "share_of_atoms": 0.069, "formation_energy_eV_per_atom": -0.582, "structure_is_from": "the Materials Project"}], "energy_above_that_mixture_meV_per_atom": 100}, "notes_on_the_results": {"notes": ["DFT reaches this structure both by itself and after a learned potential has taken the relaxation's first steps. No distortion of lower symmetry was looked for, except any that an order of spins or orbitals brings, so the crystal may be unstable against one.", "Through its 3 As and 2 N, Ba1 shares edges with 8 Ba and 1 Ga, and corners with 7 Ba (Ba–N/As–Ba 128 to 174°) and 6 Ga. Through its 3 As and 3 N, Ba2 shares edges with 10 Ba and 3 Ga, and corners with 7 Ba (Ba–N/As–Ba 128 to 174°) and 3 Ga. Through its 2 As and 1 N, Ga shares edges with 4 Ba, and corners with 9 Ba and 2 Ga (Ga–As–Ga 111°).", "No moments survive from a start with parallel spins. The first, coarse run had moments, which died in the relaxation."], "on_the_method": {"known_error": "On compounds with a large volume per atom in our tests, it missed measured formation enthalpies by 0.06 eV per atom and volumes by 1.7% on average. Its competing phases and elements may have used any of our builds. Put on one zero, their energies agreed within 0.13 meV per atom in nine of ten, but about one magnetic run in fifty ended in another state."}}, "run_times": {"relaxation_and_ground_state": ["The learned potential PET-MAD, first guess at the structure, which DFT may not use (10 atoms): 9 s on 4 vCPUs (Intel Xeon).", "r²SCAN+rVV10 single point, 3 runs (10 atoms): from 9 s (120 k-points, light settings) to 16 s (36 k-points, spin-polarised) on 4 vCPUs (AMD EPYC), summing to 41 s.", "r²SCAN+rVV10 single point, 2 runs (10 atoms): 8 s (120 k-points, spin-polarised, light settings) and 13 s (324 k-points) on 16 vCPUs (AMD EPYC).", "r²SCAN+rVV10 relaxation, 2 runs (10 atoms): 11 s (48 k-points, 6 steps) and 34 s (144 k-points, spin-polarised, 7 steps) on 16 vCPUs (AMD EPYC).", "r²SCAN+rVV10 single point with band energies (10 atoms, 168 k-points, bands at 252 k-points): 15 s on 16 vCPUs (AMD EPYC).", "Together these used 25 vCPU-minutes."]}}